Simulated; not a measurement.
{"formula": "Sr2MnPt3As4", "space_group": "P-4m2", "property": "band gap", "method": {"name": "HSE06, without phonons or spin–orbit coupling", "program": "dft", "known_error": "In our tests HSE06 closed several narrow gaps, of up to 0.3 eV, and an optical one of 0.75 eV. A zero can also be false where the real crystal has a lower symmetry."}, "notes": ["The run keeps the crystal's symmetry, so it could miss a gap that needs orbitals or charges to order.", "The remaining notes are on the crystal's structure and ground state.", "r²SCAN can give a metal moments that are too large, or that the real one lacks, and can choose the wrong order."], "caution": "The crystal's structure or ground state is in some doubt; see the notes after the results.", "structure": {"cell": {"a": 4.427, "c": 10.276}, "sites": [["Sr", "2g", 0, 0.5, 0.2565], ["Mn", "1a", 0, 0, 0], ["Pt", "1b", 0.5, 0.5, 0], ["Pt", "2g", 0, 0.5, 0.6165], ["As", "1c", 0.5, 0.5, 0.5], ["As", "1d", 0, 0, 0.5], ["As", "2g", 0, 0.5, 0.8641]], "relaxed_in": "r²SCAN", "starting_structure": "a calculated one from the Alexandria database"}, "values": {"band_gap_eV": 0.0}, "ground_state": {"method": "r²SCAN", "program": "dft", "energy_above_hull_meV_per_atom": 82, "band_gap_eV": 0.0, "band_gap_with_spin_orbit_eV": 0.0, "magnetic_order": "ferromagnetic", "kind_of_order_is_decided_in_this_method": false}, "notes_on_the_results": {"notes": ["Neither spin has a gap at the Fermi level in HSE06.", "The remaining notes are on the crystal's structure and ground state.", "The magnetic order is undecided, since the lowest states are too close to rank with confidence."]}, "run_times": {"this_property": ["HSE06 single point with band energies (10 atoms, 72 k-points, bands at 4 k-points, spin-polarised): 61 s on 16 vCPUs (AMD EPYC).", "HSE06 single point (10 atoms, 72 k-points, spin-polarised): 44 s on 16 vCPUs (AMD EPYC).", "Together these used 28 vCPU-minutes."]}}